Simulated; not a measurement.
{"formula": "VAgAl2", "space_group": "P4/mmm", "property": "optical response and colour of a metal", "method": {"name": "r²SCAN", "program": "dft", "known_error": "In our tests on 21 metals, its reflectance near 633 nm missed the measured one by 4 percentage points in the median, but by 19 to 28 in copper, TiN and AuAl₂, and in an earlier test by 38 in VN."}, "notes": ["The spectrum is that of independent particles, without local fields or spin–orbit coupling. The free electrons' damping isn't calculated, but taken as 0.1 eV. The transitions between bands are smeared by 0.1 eV, and their lifetimes, which would smooth peaks and dips, are left out.", "A reflectance is a flat surface's at normal incidence, and the colour is that of its mirror reflection in daylight. They and ε are means over polarisations. The film is free-standing and has that mean ε, and the sunlight is AM1.5G. The sphere is far smaller than the wavelength, and a value for a range is a mean over photon energy. The dip is the lowest clear local minimum from 390 to 750 nm, and its place is only rough.", "r²SCAN puts the filled d bands of Ag too high, so any transitions from them begin too low, in a true metal by some tenths of an eV. These are the figures of the magnetic order that is given, and can change much with that order. The plasma energy and colour can be far off if the moments are false.", "The lowest plasmon is taken as the first energy at which ε₁ rises through zero with an ε₂ under 2, or under 5 if that zero is sharp. The strongest peak of energy loss can lie far higher. Over 8 eV ε₁ often grazes zero, so the plasmon can be many eV wide, and another zero could have counted. Its energy hasn't been tested against measurement."], "caution": "The crystal's structure or ground state is in some doubt; see the notes after the results.", "structure": {"cell": {"a": 2.761, "c": 7.983}, "sites": [["V", "1a", 0, 0, 0], ["Ag", "1b", 0, 0, 0.5], ["Al", "2h", 0.5, 0.5, 0.2351]], "relaxed_in": "r²SCAN", "starting_structure": "a calculated one from the Alexandria database"}, "values": {"unscreened_plasma_energy_of_free_electrons_eV": 3.33, "least_unscreened_plasma_energy_over_polarisations_eV": 2.68, "polarisation_of_plasmon_and_onset": "across c", "lowest_plasmon_eV": 16.51, "interband_onset_eV": null, "reflectance_percent": {"450 nm": 48, "550 nm": 48, "633 nm": 54, "650 nm": 54}, "permittivity_at_633_nm": {"ε1": 2.1, "ε2": 21}, "dip_in_reflectance": {"wavelength_nm": 440, "reflectance_percent": 47}, "interband_ε2": {"0.5 eV": 60, "0.75 eV": 44, "1 eV": 36, "1.25 eV": 27, "1.5 eV": 24, "2 eV": 21, "3 eV": 19, "5 eV": 10}, "colour_CIELAB": {"L*": 76, "a*": 3, "b*": 2, "C*": 3}, "sunlight_absorbed_by_an_opaque_piece_percent": 45, "daylight_through_a_10_nm_film_percent": 24, "width_of_hyperbolic_range_eV": 0.0, "absorption_of_a_small_sphere_in_water_um2_per_um3": {"400 to 700 nm": 12, "700 to 1350 nm": 5.2}, "mean_interband_ε2_from_800_to_2500_nm": 37}, "ground_state": {"method": "r²SCAN", "program": "dft", "energy_above_hull_meV_per_atom": 93, "magnetic_order": "antiferromagnetic"}, "notes_on_the_results": {"notes": ["The free electrons' plasma energy is 3.33 eV (3.6 across c and 2.7 along c). The plasmon is given for light polarised across c, where the crystal conducts best. That polarisation's ε₁ first rises through zero at 0.87 eV, but with an ε₂ of 35 that is too damped to count as a plasmon. The lowest zero that is sharp, or has little loss, is the plasmon at 16.51 eV.", "For light polarised across c, the ε₂ of the transitions between bands is already over 1 at 0.3 eV, the lowest energy that is looked at, so no onset is given. A clear window, in which it stays under 1 just above the plasmon, is looked for only where the plasmon lies under 5 eV.", "At 633 nm, by axis, ε is 5.2 + 21i across c and −4.1 + 23i along c. Depending on the polarisation, it reflects 51% across c and 59% along c, a contrast of 9 points by the unrounded values.", "The absorption of a small sphere of it in water has no strong, clear peak between 0.5 and 5 eV, but rises to 54 μm² per μm³ by 5 eV. The sphere's plasmon needs ε₁ near −3.5 and a small ε₂.", "From 1.69 eV to 2.22 eV, ε₁ is negative for one polarisation and positive for another, and that is the widest of several such stretches. But to count as hyperbolic it has to be larger in size than ε₂ in both, and no such range is 0.05 eV wide. Within that stretch it comes nearest at 1.96 eV, where ε is 5.2 + 21i across c and −4.1 + 23i along c.", "The remaining notes are on the crystal's structure and ground state.", "Only some starts reach its moments, and DFT often gives such a metal moments that the real one lacks, so this one's may not be real."]}, "run_times": {"this_property": ["r²SCAN single point with independent-particle optics (8 atoms, 1,728 k-points, 87 bands, k·p interpolation between the k-points, spin-polarised): 63 s on 16 vCPUs (AMD EPYC)."]}}